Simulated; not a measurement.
{"formula": "Te2O5", "space_group": "P2_1", "property": "Seebeck coefficient against doping and temperature", "of": {"carriers": "holes"}, "method": {"name": "Boltzmann equation at a constant relaxation time, on r²SCAN's bands with spin–orbit coupling", "program": "The DFT code and BoltzTraP2 26.3.1", "known_error": "In our only tests with gaps over 1 eV in r²SCAN, on three oxides and TiCoSb, whose gaps reach 2.2 eV, it fell short of all 14 measured coefficients, typically by a third."}, "notes": ["BoltzTraP2 interpolated the bands from 299 k-points that symmetry leaves distinct, and misses further points near the edges by about 1 meV.", "Each mass is that of one parabolic band with as many holes and the same conductivity or Seebeck coefficient.", "The values without an axis are for grains of all orientations side by side. In so low a symmetry the axes are the conductivity's principal ones, which are found anew at each doping and temperature.", "While one sign of carrier conducts, the coefficient depends on how the relaxation time changes with energy, and not on its length. The second set of values has scattering in proportion to the density of states, which in doped crystals missed measurements by more, nearly always falling short, and sometimes had the wrong sign.", "Doping only moves the Fermi level in the static crystal's bands, which is crude at 10²¹ per cm³. Phonon drag and polarons are left out, and whether the crystal can be so doped or so heated isn't calculated.", "The remaining notes are on the crystal's structure and ground state.", "The gap in r²SCAN is typically 20 to 30% too narrow, by our tests."], "caution": "Some of these results are doubtful; see the notes after them.", "values": {"net_doping_per_cm3": [1e+18, 1e+19, 1e+20, 1e+21], "seebeck_coefficient_microvolt_per_K": {"300 K": [691, 493, 296, 112], "600 K": [756, 558, 360, 164], "900 K": [791, 592, 394, 196]}, "seebeck_coefficient_with_scattering_by_density_of_states_microvolt_per_K": {"300 K": [651, 453, 260, 101], "600 K": [740, 542, 345, 158], "900 K": [780, 581, 383, 188]}, "seebeck_coefficient_by_axis_microvolt_per_K": {"best conducting": {"300 K": [694, 496, 300, 119], "600 K": [764, 566, 368, 172], "900 K": [796, 598, 399, 201]}, "second": {"300 K": [702, 503, 306, 112], "600 K": [753, 555, 356, 156], "900 K": [785, 587, 388, 191]}, "third": {"300 K": [658, 460, 263, 76], "600 K": [720, 522, 324, 131], "900 K": [769, 571, 373, 183]}}, "conductivity_over_relaxation_time_1e18_per_ohm_m_s": {"300 K": [0.0075, 0.075, 0.74, 6.8], "600 K": [0.0066, 0.065, 0.65, 6.1], "900 K": [0.0059, 0.059, 0.59, 5.6]}, "conductivity_over_relaxation_time_by_axis_1e18_per_ohm_m_s": {"best conducting": {"300 K": [0.013, 0.13, 1.3, 12], "600 K": [0.012, 0.12, 1.2, 11], "900 K": [0.011, 0.11, 1.1, 11]}, "second": {"300 K": [0.0063, 0.063, 0.63, 6.2], "600 K": [0.0057, 0.057, 0.56, 5.3], "900 K": [0.005, 0.05, 0.5, 4.7]}, "third": {"300 K": [0.0032, 0.032, 0.31, 2.2], "600 K": [0.0021, 0.021, 0.21, 1.7], "900 K": [0.0017, 0.017, 0.16, 1.4]}}, "fermi_level_below_the_valence_band_top_eV": {"300 K": [-0.15, -0.09, -0.02, 0.06], "600 K": [-0.34, -0.22, -0.1, 0.04], "900 K": [-0.56, -0.38, -0.2, 0.0]}, "conductivity_mass_in_electron_masses": {"300 K": [3.8, 3.8, 3.8, 4.1], "600 K": [4.3, 4.3, 4.3, 4.6], "900 K": [4.8, 4.8, 4.8, 5.0]}, "seebeck_mass_in_electron_masses": {"300 K": [4.6, 4.6, 4.6, 4.1], "600 K": [3.8, 3.8, 3.8, 3.5], "900 K": [3.3, 3.3, 3.3, 3.1]}, "highest_power_factor_over_relaxation_time_1e10_W_per_m_K2_s": {"300 K": 9.7, "600 K": 17, "900 K": 22}, "doping_at_that_power_factor_per_cm3": {"300 K": 5e+20, "600 K": 9e+20, "900 K": 1e+21}, "seebeck_coefficient_at_that_power_factor_microvolt_per_K": {"300 K": 162, "600 K": 177, "900 K": 196}, "gap_of_these_bands_eV": 2.41}, "structure": {"cell": {"a": 5.411, "b": 4.73, "c": 8.028, "beta": 103.82}, "sites": [["Te", "2a", 0.1379, 0, 0.3785], ["Te", "2a", 0.2562, 0.3864, 0.0106], ["O", "2a", 0.0335, 0.6474, 0.0966], ["O", "2a", 0.1222, 0.347, 0.4884], ["O", "2a", 0.1676, 0.5795, 0.7931], ["O", "2a", 0.333, 0.2075, 0.2237], ["O", "2a", 0.4694, 0.1466, 0.9084]], "relaxed_in": "r²SCAN", "starting_structure": "a measured one from the Crystallography Open Database"}, "ground_state": {"method": "r²SCAN", "program": "dft", "energy_above_hull_meV_per_atom": 0, "magnetic_order": "none"}, "notes_on_the_results": {"notes": ["The bands have a gap of 2.41 eV, against a gap of 2.42 eV without spin–orbit coupling.", "Within 0.3 eV of their top, the valence bands have maxima at the zone-boundary point k = (0.5, 0, 0) (one valley) and at Γ (one valley, 0.24 eV lower). Here k is in the reciprocal axes of the conventional cell. Valleys with a barrier of under 15 meV between them count as one.", "The highest power factor is sought among the dopings of 10¹⁷ to 10²¹ per cm³ that give the coefficient the carriers' own sign, and leave the Fermi level within 0.5 eV of the gap. At 900 K it is still rising at one of those limits."]}, "run_times": {"this_property": ["r²SCAN+SOC single point with band energies, 3 runs (14 atoms, 48 k-points): from 40 s (bands at 70 k-points) to 4.2 min (bands at 206 k-points) on 16 vCPUs, summing to 6.2 min.", "BoltzTraP2, band interpolation and Boltzmann transport (14 atoms, 20 bands, 299 irreducible k-points): 11 s on 4 vCPUs (Intel Xeon).", "BoltzTraP2, band interpolation and search for valleys (14 atoms, 20 bands, 299 irreducible k-points): 3 s on 4 vCPUs (Intel Xeon).", "Together these used 99 vCPU-minutes."]}}